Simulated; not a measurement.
{"formula": "ScPtGaGe", "space_group": "Amm2", "property": "Bader charges", "method": {"name": "r²SCAN, with Bader's analysis of the density", "program": "our DFT code", "known_error": "In our tests on over 100 crystals, our DFT code's and VASP's mean charges of an element differed by 0.01 e in the median, and by about 0.3 e at most, in perchlorates, where our DFT code's match a calculation with all the electrons."}, "notes": ["Sites are numbered by element in the order of the structure's list, and are given only where an element's atoms differ by 0.05 e or more.", "A Bader charge is not an oxidation state: in a salt it's usually smaller, and in an alloy it also counts how the atoms share the space.", "Our own script averages the atoms' charges, and gives any maximum of the density on a bond between two like atoms of a non-metal or metalloid to those atoms.", "Electrons between the atoms, as in an electride, count as an atom's unless the density has a maximum there.", "The values leave out spin–orbit coupling."], "values": {"mean_charges_e": {"Sc": 1.59, "Pt": -1.52, "Ga": 0.17, "Ge": -0.24}, "charges_of_unlike_sites_e": {"Pt1": -1.58, "Pt2": -1.45}, "mean_basin_volumes_Å3": {"Sc": 11.4, "Pt": 23.2, "Ga": 15.1, "Ge": 18.0}}, "structure": {"cell": {"a": 6.518, "b": 4.217, "c": 9.851}, "sites": [["Sc", "2a", 0, 0, 0], ["Sc", "2b", 0.5, 0, 0.1647], ["Pt", "2a", 0, 0, 0.2837], ["Pt", "2b", 0.5, 0, 0.8772], ["Ga", "4c", 0.2015, 0, 0.7092], ["Ge", "4c", 0.2927, 0, 0.4581]], "relaxed_in": "r²SCAN", "starting_structure": "a calculated one from the Open Quantum Materials Database"}, "ground_state": {"method": "r²SCAN", "program": "our DFT code", "energy_above_hull_meV_per_atom": 70, "magnetic_order": "none"}, "run_times": {"this_property": ["Our DFT code, r²SCAN single point with Bader charges (8 atoms, 648 k-points): 76 s on 4 vCPUs (Intel Xeon)."]}}